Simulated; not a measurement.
{"material": "amorphous SiO₂/largely crystalline HfO₂ with an oxide layer of 75% Sr and 25% Sn", "family": "dipole layers between amorphous silica and largely crystalline hafnia", "design": {"dopant": "Sr", "codopant": "Sn", "share": 25}, "added_cations_1e14_per_cm2": {"Sn": 1.81, "Sr": 5.44}, "method": "Learned potentials made this structure. NEP89 quenched the two films, and PET-MAD relaxed them, and then, with every mass set to 25 u, melted the middle of the stack at 5000 K, held it at 3200 K for 4.5 ps, cooled it to 1400 K in 9 ps and then to 100 K, and relaxed it. r²SCAN at 500 eV (PAW, Γ point, dipole correction) then relaxed it for up to 12 steps, towards 0.12 eV/Å. Atoms tagged 0 stayed where the potentials put them, and those tagged 2 moved as one body. The undoped stacks' and crystalline oxides' values were calculated beforehand in the DFT code, with the same PAW files. A threshold shift is the vacuum step of a blank, which is the same stack with a layer of HfO₂, less this stack's.", "check_against_measurements": "This method missed its check: for six elements, differences between mean shifts were 0.32 V off, where 0.25 was allowed and predicting no change gives 0.44. That supports a large change's direction, and not its size. The other quantities are unchecked. No measured shift was compared for Sn. Measured with Sr alone, in other stacks: the most negative of five caps of unknown dose (Kirsch et al., Applied Physics Letters, 2008), whose shifts were 0.25 to 0.6 V in size (Sivasubramani et al., VLSI Symposium 2007).", "limits": "There is no silicon channel, gate metal or fixed charge, and the layer was put at the interface by hand. The potentials have no explicit long-range electrostatics. PET-MAD's energies favour large dipoles more than r²SCAN's do, so it probably exaggerates differences between layers. The slab's free faces can set its gap. The melt's height is fixed by an assumed volume for each oxide, which the added thickness mostly repeats.", "note": "This is one small glass. Its step scatters from glass to glass by 0.6 to 1.2 V, depending on the layer, so only the mean of many is a prediction. A state's shares are as the DFT code divides it among the atoms, and another division would give other shares.", "zero_of_the_shifts": "The blank only adds HfO₂ to HfO₂, which should shift nothing, yet its vacuum step lies 0.26 ± 0.05 V from that of the stack with no layer, for an unknown cause. So the zero of these shifts is unsure by about that much, and those from the blank were mostly more negative than the measured ones.", "threshold_shift_of_all_cells_V": {"mean": -0.89, "standard_error": 0.088, "cells": 121, "mean_from_the_stack_with_no_layer": -0.623}, "r2SCAN": {"vacuum_step_hafnia_less_silica_eV": -2.496, "slab_gap_eV": 2.277, "highest_filled_state_shares": {"Si": 0.04, "O": 0.94, "Hf": 0.0, "Sr": 0.02, "Sn": 0.0}, "lowest_empty_state_shares": {"Si": 0.0, "O": 0.4, "Hf": 0.6, "Sr": 0.0, "Sn": 0.01}, "threshold_shift_V": 1.255, "largest_force_left_eV_per_angstrom": 0.065, "dopants": {"Sn": {"effective_coordination_number": 5.12, "oxygen_bond_angstrom": 2.04, "share_of_its_oxygens_on_Si": 0.27, "share_of_its_oxygens_on_Hf": 0.82}, "Sr": {"effective_coordination_number": 5.41, "oxygen_bond_angstrom": 2.537, "share_of_its_oxygens_on_Si": 0.76, "share_of_its_oxygens_on_Hf": 0.36}}, "Si_O_Si_bridges": 40, "oxygens_on_one_Si": 16, "O_O_bonds": 0}, "structure_from_the_learned_potentials": {"cell_angstrom": [10.5, 10.5, 29.0], "elements": "Si Si O O O O Si Si O Si Si Si O O Si O O O O O Si Si Si O Si Si O O Si Si O Si O O O O O Si Si O O O O O O O O O O O Si O Si O O O Si O O O Si O O O O O O O O Si Si O O O O O Hf Hf Hf O O O Hf O O O O O Hf O Hf O Hf O O O O Hf O O Hf O Hf Hf Hf O O Hf Hf O Hf O O O O O Hf O O O O O Hf Hf Hf O Hf O Hf O O O O O O Hf O O O O O Hf O Hf Sr Sn Sr O Sr O O O Sn Sr O O Sr O O O Sr O", "tags": "111011101000100000101010100111110001000011100110010010100101111001100101112111111212122221212121122212221112112222121112212121122211112222221121111111111111111111", "positions_angstrom": [[10.485, 0.058, 11.014], [8.263, 0.932, 9.113], [1.893, 5.734, 9.486], [2.651, 1.291, 7.135], [1.037, 3.216, 9.991], [5.366, 7.568, 12.016], [3.792, 7.844, 12.278], [8.625, 1.405, 6.025], [7.822, 8.285, 12.386], [2.862, 2.906, 7.065], [1.826, 6.92, 8.418], [10.411, 3.842, 5.976], [2.902, 6.52, 12.12], [6.499, 3.457, 7.299], [7.624, 4.631, 7.343], [4.256, 3.054, 6.144], [7.015, 5.874, 6.519], [8.949, 10.359, 5.603], [7.259, 5.772, 11.744], [7.37, 8.236, 5.477], [9.182, 8.842, 13.102], [3.783, 0.12, 7.172], [2.254, 4.172, 9.745], [3.461, 9.398, 6.141], [6.908, 7.301, 11.492], [7.291, 8.768, 8.683], [8.755, 1.414, 7.668], [9.538, 7.646, 14.136], [4.138, 3.665, 14.999], [7.098, 3.028, 14.505], [8.564, 10.172, 13.786], [2.598, 4.975, 12.449], [2.096, 7.242, 5.272], [6.136, 8.044, 7.793], [7.091, 1.838, 5.539], [4.408, 1.379, 12.178], [9.135, 4.276, 6.888], [0.604, 6.722, 5.759], [6.324, 7.329, 6.33], [3.176, 3.6, 8.524], [4.046, 2.068, 14.774], [10.256, 1.393, 11.834], [7.743, 2.073, 10.102], [7.843, 4.937, 8.906], [9.776, 2.42, 5.394], [7.205, 7.93, 10.035], [1.652, 8.341, 9.169], [1.421, 3.504, 6.558], [3.222, 7.095, 7.595], [8.266, 3.896, 15.172], [3.409, 7.758, 6.117], [8.639, 8.682, 7.724], [2.497, 9.298, 14.739], [4.869, 7.239, 5.608], [3.41, 8.92, 11.112], [10.0, 7.893, 5.494], [8.78, 8.806, 6.076], [1.558, 0.067, 10.398], [7.026, 10.352, 8.931], [7.122, 2.853, 12.904], [4.269, 0.881, 13.685], [3.415, 8.274, 13.825], [9.415, 10.487, 9.796], [5.224, 0.85, 6.948], [3.758, 9.966, 8.633], [1.108, 4.456, 12.509], [3.288, 4.198, 11.074], [0.204, 5.249, 5.139], [0.657, 6.54, 7.377], [2.637, 9.473, 9.795], [5.748, 2.313, 6.427], [10.295, 9.222, 11.967], [6.498, 8.082, 14.972], [6.341, 2.583, 20.3], [8.012, 2.53, 23.856], [6.306, 4.478, 17.987], [7.566, 6.069, 18.177], [5.242, 4.161, 19.604], [4.925, 7.871, 19.736], [0.61, 8.36, 17.918], [3.403, 4.594, 18.985], [2.763, 6.034, 23.85], [10.325, 7.937, 19.733], [10.454, 2.532, 23.799], [4.318, 2.176, 18.812], [8.014, 6.028, 23.851], [2.756, 9.533, 23.853], [10.408, 7.785, 21.842], [9.159, 7.781, 23.428], [3.254, 3.853, 16.399], [6.572, 9.529, 22.328], [1.101, 4.213, 17.956], [9.16, 0.778, 23.431], [0.764, 6.129, 20.135], [7.685, 4.276, 22.039], [6.357, 9.367, 20.179], [1.192, 6.497, 16.217], [3.906, 0.78, 23.429], [5.158, 0.779, 21.844], [7.687, 0.777, 22.043], [2.521, 2.797, 18.229], [5.159, 7.778, 21.842], [3.906, 7.782, 23.426], [3.909, 4.281, 23.43], [0.157, 0.848, 19.698], [9.323, 9.903, 19.447], [5.974, 9.819, 16.93], [1.323, 6.034, 22.323], [7.634, 9.382, 18.327], [6.1, 7.651, 18.077], [6.572, 6.028, 22.328], [7.686, 7.781, 22.041], [5.158, 4.28, 21.846], [10.41, 0.78, 21.843], [1.294, 9.454, 20.16], [10.455, 6.033, 23.796], [2.624, 5.779, 17.273], [3.263, 9.236, 16.259], [3.253, 7.45, 18.583], [2.436, 7.785, 22.034], [2.438, 0.784, 22.037], [6.001, 6.059, 20.141], [6.572, 2.526, 22.329], [7.146, 10.104, 15.232], [1.32, 9.534, 22.323], [1.46, 2.595, 20.157], [5.506, 0.808, 19.672], [10.45, 9.534, 23.798], [1.323, 2.533, 22.325], [2.761, 2.533, 23.854], [8.683, 9.359, 16.582], [5.506, 10.406, 14.009], [8.45, 7.594, 19.223], [8.81, 4.859, 19.053], [5.197, 9.529, 23.796], [9.16, 4.278, 23.426], [5.203, 2.529, 23.802], [5.205, 6.033, 23.802], [8.008, 9.53, 23.861], [2.437, 4.283, 22.039], [4.016, 9.784, 19.336], [0.023, 4.222, 19.648], [10.409, 4.279, 21.84], [2.375, 9.375, 18.229], [9.52, 3.734, 11.151], [5.053, 8.112, 16.268], [2.015, 2.063, 12.052], [7.12, 0.794, 18.57], [7.631, 6.036, 14.328], [5.736, 3.975, 14.957], [2.768, 0.179, 13.917], [7.094, 1.626, 15.381], [10.196, 7.842, 16.055], [8.019, 2.783, 17.418], [9.611, 2.364, 19.162], [0.964, 9.168, 15.108], [6.874, 0.638, 11.958], [1.642, 0.838, 18.156], [4.192, 6.372, 16.212], [3.464, 4.445, 13.733], [6.177, 4.007, 10.425], [8.645, 6.573, 16.623]]}, "structure_after_r2SCAN": {"cell_angstrom": [10.5, 10.5, 29.0], "elements": "Si Si O O O O Si Si O Si Si Si O O Si O O O O O Si Si Si O Si Si O O Si Si O Si O O O O O Si Si O O O O O O O O O O O Si O Si O O O Si O O O Si O O O O O O O O Si Si O O O O O Hf Hf Hf O O O Hf O O O O O Hf O Hf O Hf O O O O Hf O O Hf O Hf Hf Hf O O Hf Hf O Hf O O O O O Hf O O O O O Hf Hf Hf O Hf O Hf O O O O O O Hf O O O O O Hf O Hf Sr Sn Sr O Sr O O O Sn Sr O O Sr O O O Sr O", "tags": "111011101000100000101010100111110001000011100110010010100101111001100101112111111212122221212121122212221112112222121112212121122211112222221121111111111111111111", "positions_angstrom": [[10.639, 0.155, 10.927], [8.273, 0.945, 9.101], [1.949, 5.77, 9.514], [2.651, 1.291, 7.135], [1.177, 3.305, 10.182], [5.617, 7.891, 12.031], [4.013, 8.015, 12.243], [8.625, 1.405, 6.025], [8.196, 8.185, 12.395], [2.862, 2.906, 7.065], [1.826, 6.92, 8.418], [10.411, 3.842, 5.976], [3.202, 6.642, 12.123], [6.499, 3.457, 7.299], [7.624, 4.631, 7.343], [4.256, 3.054, 6.144], [7.015, 5.874, 6.519], [8.949, 10.359, 5.603], [7.292, 5.826, 11.835], [7.37, 8.236, 5.477], [9.526, 8.928, 12.98], [3.783, 0.12, 7.172], [2.372, 4.235, 9.786], [3.461, 9.398, 6.141], [7.094, 7.363, 11.519], [7.291, 8.768, 8.683], [8.755, 1.414, 7.668], [10.067, 7.905, 14.1], [4.798, 4.044, 14.92], [7.718, 3.314, 14.324], [8.897, 10.312, 13.547], [3.021, 5.069, 12.468], [2.096, 7.242, 5.272], [6.136, 8.044, 7.793], [7.091, 1.838, 5.539], [4.844, 1.745, 12.212], [9.135, 4.276, 6.888], [0.604, 6.722, 5.759], [6.324, 7.329, 6.33], [3.176, 3.6, 8.524], [4.623, 2.441, 14.866], [10.487, 1.434, 11.843], [7.79, 2.095, 10.085], [7.843, 4.937, 8.906], [9.776, 2.42, 5.394], [7.354, 7.967, 10.052], [1.66, 8.34, 9.189], [1.421, 3.504, 6.558], [3.222, 7.095, 7.595], [8.966, 4.231, 14.731], [3.409, 7.758, 6.117], [8.639, 8.682, 7.724], [3.011, 9.671, 14.703], [4.869, 7.239, 5.608], [3.493, 9.024, 11.082], [10.0, 7.893, 5.494], [8.78, 8.806, 6.076], [1.666, 0.174, 10.261], [7.026, 10.352, 8.931], [7.576, 2.894, 12.791], [4.776, 1.287, 13.735], [3.725, 8.565, 13.755], [9.452, 10.562, 9.823], [5.224, 0.85, 6.948], [3.758, 9.966, 8.633], [1.618, 4.426, 12.772], [3.53, 4.319, 11.015], [0.204, 5.249, 5.139], [0.657, 6.54, 7.377], [2.666, 9.479, 9.758], [5.748, 2.313, 6.427], [10.575, 9.259, 11.797], [7.13, 8.551, 14.992], [7.173, 3.155, 20.189], [8.884, 3.132, 23.745], [7.136, 5.015, 17.883], [8.346, 6.61, 18.2], [6.06, 4.719, 19.498], [5.746, 8.477, 19.648], [1.412, 8.888, 17.827], [4.215, 5.156, 18.902], [3.634, 6.636, 23.738], [11.145, 8.519, 19.631], [11.325, 3.134, 23.688], [5.144, 2.77, 18.694], [8.886, 6.63, 23.74], [3.627, 10.135, 23.742], [11.279, 8.387, 21.731], [10.03, 8.384, 23.317], [3.993, 4.382, 16.33], [7.443, 10.131, 22.217], [1.912, 4.784, 17.864], [10.031, 1.381, 23.32], [1.637, 6.722, 20.017], [8.556, 4.878, 21.928], [7.195, 9.973, 20.066], [1.938, 7.007, 16.135], [4.777, 1.383, 23.318], [6.03, 1.382, 21.733], [8.559, 1.379, 21.931], [3.341, 3.357, 18.112], [6.03, 8.381, 21.731], [4.778, 8.384, 23.314], [4.78, 4.884, 23.319], [0.966, 1.455, 19.579], [10.152, 10.493, 19.327], [6.625, 10.36, 16.953], [2.194, 6.636, 22.211], [8.444, 9.95, 18.248], [6.905, 8.186, 18.017], [7.444, 6.63, 22.216], [8.558, 8.383, 21.929], [6.03, 4.882, 21.734], [11.281, 1.383, 21.732], [2.118, 10.046, 20.061], [11.326, 6.636, 23.685], [3.379, 6.332, 17.212], [3.859, 9.669, 16.172], [4.091, 8.031, 18.478], [3.308, 8.387, 21.923], [3.309, 1.386, 21.926], [6.854, 6.625, 20.048], [7.443, 3.129, 22.218], [7.772, 10.541, 15.178], [2.191, 10.136, 22.212], [2.275, 3.178, 20.071], [6.355, 1.398, 19.504], [11.322, 10.136, 23.687], [2.194, 3.135, 22.214], [3.632, 3.135, 23.743], [9.356, 9.784, 16.464], [6.004, 10.807, 14.096], [9.276, 8.186, 19.132], [9.603, 5.448, 19.122], [6.068, 10.131, 23.685], [10.031, 4.88, 23.315], [6.074, 3.131, 23.691], [6.076, 6.635, 23.691], [8.879, 10.132, 23.75], [3.308, 4.885, 21.928], [4.823, 10.356, 19.272], [0.854, 4.814, 19.561], [11.28, 4.881, 21.729], [3.154, 9.941, 18.174], [9.672, 3.715, 11.422], [5.71, 8.641, 16.293], [2.284, 2.088, 12.043], [7.977, 1.396, 18.412], [8.022, 6.392, 14.368], [6.408, 4.296, 14.85], [3.293, 0.57, 13.935], [7.807, 2.04, 15.365], [10.85, 8.229, 15.946], [8.886, 3.368, 17.171], [10.468, 2.964, 18.969], [1.468, 9.632, 15.046], [7.077, 0.625, 11.855], [2.454, 1.412, 18.06], [4.963, 6.855, 16.146], [4.146, 4.753, 13.624], [6.285, 4.022, 10.477], [9.392, 6.928, 16.585]]}, "run_times": ["melt and quench of 2 cells with the learned potential PET-MAD, 64 runs (162 atoms): 2,131 to 4,715 s each on 4 vCPUs (AMD EPYC, Intel Xeon).", "r²SCAN relaxation, 127 runs (162 atoms): 116 to 2,075 s each on 16 vCPUs (AMD EPYC, Intel Xeon).", "HSE06 single point, 3 runs (162 atoms): 518 to 958 s each on 16 vCPUs (AMD EPYC)."]}